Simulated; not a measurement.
{"formula": "Y3MnNi8", "space_group": "R3m", "property": "magnetic moments under pressure", "method": {"name": "r²SCAN, from cells of slightly less and more volume with the shape and atoms relaxed, at 0 K", "program": "dft", "known_error": "In our tests of r²SCAN on three strongly magnetic metals, the net moment's fall with pressure was within 12% of the measured one in two of them, but three times too small in YFe₂, and in 29 crystals whose d ln m/d ln V was 1 or more, another meta-GGA found no magnetic order in half, and typically differed by a factor of two in the rest."}, "notes": ["The remaining notes are on the crystal's structure and ground state.", "r²SCAN can give a metal moments that are too large, or that the real one lacks, and can choose the wrong order."], "structure": {"cell": {"a": 4.951, "c": 24.34}, "sites": [["Y", "3a", 0, 0, 0], ["Y", "3a", 0, 0, 0.1284], ["Y", "3a", 0, 0, 0.5129], ["Mn", "3a", 0, 0, 0.6346], ["Ni", "3a", 0, 0, 0.3171], ["Ni", "3a", 0, 0, 0.8175], ["Ni", "9b", 0.1681, 0.8319, 0.3993], ["Ni", "9b", 0.168, 0.832, 0.9025]], "relaxed_in": "r²SCAN", "starting_structure": "a calculated one from the Alexandria database"}, "values": {"log_moment_slope_with_log_volume": 0.72, "hydrostatic_bulk_modulus_GPa": 134}, "ground_state": {"method": "r²SCAN", "program": "dft", "energy_above_hull_meV_per_atom": 14, "magnetic_order": "ferromagnetic"}, "notes_on_the_results": {"notes": ["With 2% less and more volume (steps of 0.02 in ln V), and the shape and atoms relaxed, in the same magnetic order, the pressure changes by +2.79 and −2.55 GPa, which is a bulk modulus of 134 GPa. Each 1% of volume changes a by 0.34% and c by 0.33%.", "The integral of the spin density's size, which is 0.60 μB per atom, changes by −1.41% when squeezed and by +1.48% when stretched, so d ln m/d ln V is 0.72. The net moment changes by −0.034 and +0.034 μB per formula unit."]}, "run_times": {"this_property": ["r²SCAN relaxation in a fixed cell, 5 runs (12 atoms, 500 k-points, spin-polarised): from 32 s (2 steps) to 56 s (4 steps) on 16 vCPUs (AMD EPYC), summing to 3.4 min."]}}